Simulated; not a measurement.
{"formula": "DyAgTe2", "space_group": "P-42_1m", "property": "Seebeck coefficient against doping and temperature", "of": {"carriers": "electrons"}, "method": {"name": "Boltzmann equation at a constant relaxation time, on HSE06's bands without spin–orbit coupling, as our own script fitted them to its levels and r²SCAN's", "program": "Our DFT code and BoltzTraP2 26.3.1", "known_error": "In our only tests with gaps over 1 eV in r²SCAN, on three oxides and TiCoSb, whose gaps reach 2.2 eV, it fell short of all 14 measured coefficients, typically by a third. Those tests were with spin–orbit coupling."}, "notes": ["BoltzTraP2 interpolated the bands from 179 k-points that symmetry leaves distinct, and misses further points near the edges by about 2 meV.", "Each mass is that of one parabolic band with as many electrons and the same conductivity or Seebeck coefficient.", "The values without an axis are for grains of all orientations side by side.", "While one sign of carrier conducts, the coefficient depends on how the relaxation time changes with energy, and not on its length. The second set of values has scattering in proportion to the density of states, which in doped crystals missed measurements by more, nearly always falling short, and sometimes had the wrong sign.", "Doping only moves the Fermi level in the static crystal's bands, which is crude at 10²¹ per cm³. Phonon drag and polarons are left out, and whether the crystal can be so doped or so heated isn't calculated.", "The remaining notes are on the crystal's structure and ground state.", "Dy is calculated as trivalent, with its 4f electrons held in the core, so their moment and levels are left out. Its PAW file is pslibrary's, regenerated with an added f projector that was set by agreement with VASP.", "r²SCAN+rVV10 puts Cu's and Ag's filled d levels too high, so such a compound's gap is typically 0.6 to 1.1 eV too narrow, and can close.", "The ground state's values with spin–orbit coupling are our DFT code's without it, plus the changes that VASP finds in r²SCAN, since our DFT code can't add it with our PAW files that hold 4f electrons in the core."], "caution": "Some of these results are doubtful; see the notes after them.", "values": {"net_doping_per_cm3": [1e+18, 1e+19, 1e+20, 1e+21], "seebeck_coefficient_microvolt_per_K": {"300 K": [-469, -278, -130, -49], "600 K": [-593, -397, -215, -92], "900 K": [-665, -468, -278, -128]}, "seebeck_coefficient_with_scattering_by_density_of_states_microvolt_per_K": {"300 K": [-383, -193, -72, -1], "600 K": [-508, -314, -147, -21], "900 K": [-577, -381, -196, -47]}, "seebeck_coefficient_by_axis_microvolt_per_K": {"a": {"300 K": [-468, -278, -129, -63], "600 K": [-594, -398, -218, -109], "900 K": [-675, -478, -290, -144]}, "c": {"300 K": [-470, -279, -130, -40], "600 K": [-592, -396, -214, -81], "900 K": [-660, -462, -271, -116]}}, "conductivity_over_relaxation_time_1e18_per_ohm_m_s": {"300 K": [0.061, 0.59, 4.7, 46], "600 K": [0.05, 0.49, 4.7, 45], "900 K": [0.047, 0.47, 4.6, 44]}, "conductivity_over_relaxation_time_by_axis_1e18_per_ohm_m_s": {"a": {"300 K": [0.033, 0.32, 2.6, 26], "600 K": [0.027, 0.26, 2.5, 27], "900 K": [0.026, 0.26, 2.5, 26]}, "c": {"300 K": [0.12, 1.1, 9.1, 86], "600 K": [0.096, 0.95, 9.0, 83], "900 K": [0.089, 0.88, 8.7, 78]}}, "undoped_seebeck_coefficient_microvolt_per_K": {"900 K": 49}, "undoped_seebeck_coefficient_with_scattering_by_density_of_states_microvolt_per_K": {"900 K": 471}, "undoped_seebeck_coefficient_by_axis_microvolt_per_K": {"a": {"900 K": 316}, "c": {"900 K": -226}}, "undoped_conductivity_over_relaxation_time_1e18_per_ohm_m_s": {"900 K": 0.00088}, "undoped_conductivity_over_relaxation_time_by_axis_1e18_per_ohm_m_s": {"a": {"900 K": 0.00067}, "c": {"900 K": 0.0013}}, "undoped_carriers_of_each_sign_per_cm3": {"900 K": 8600000000000000.0}, "fermi_level_above_the_conduction_band_bottom_eV": {"300 K": [-0.07, -0.01, 0.07, 0.31], "600 K": [-0.22, -0.1, 0.04, 0.29], "900 K": [-0.39, -0.2, -0.01, 0.27]}, "conductivity_mass_in_electron_masses": {"300 K": [0.46, 0.48, 0.6, 0.61], "600 K": [0.57, 0.57, 0.6, 0.62], "900 K": [0.6, 0.61, 0.62, 0.65]}, "seebeck_mass_in_electron_masses": {"300 K": [0.83, 0.86, 1.1, 1.6], "600 K": [1.1, 1.1, 1.2, 1.6], "900 K": [1.3, 1.3, 1.3, 1.6]}, "highest_power_factor_over_relaxation_time_1e10_W_per_m_K2_s": {"300 K": 11, "600 K": 38, "900 K": 71}, "doping_at_that_power_factor_per_cm3": {"300 K": 1e+21, "600 K": 1e+21, "900 K": 1e+21}, "seebeck_coefficient_at_that_power_factor_microvolt_per_K": {"300 K": -49, "600 K": -92, "900 K": -128}, "with_a_coefficient_of_at_least_100_microvolt_per_K": {"highest_power_factor_over_relaxation_time_1e10_W_per_m_K2_s": {"300 K": 8.5, "600 K": 34}, "doping_at_that_power_factor_per_cm3": {"300 K": 2e+20, "600 K": 7e+20}, "seebeck_coefficient_at_that_power_factor_microvolt_per_K": {"300 K": -100, "600 K": -101}}, "gap_of_these_bands_eV": 1.42}, "structure": {"cell": {"a": 7.088, "c": 4.623}, "sites": [["Ag", "2a", 0, 0, 0], ["Dy", "2c", 0, 0.5, 0.1953], ["Te", "4e", 0.203, 0.703, 0.7096]], "relaxed_in": "r²SCAN+rVV10", "starting_structure": "a calculated one from the Materials Project"}, "ground_state": {"method": "r²SCAN+rVV10", "program": "our DFT code", "energy_above_hull_meV_per_atom": 0, "magnetic_order_without_4f_moments": "none"}, "notes_on_the_results": {"notes": ["The bands are r²SCAN's, corrected by a fit to HSE06's own levels at 41 k-points. Near the edges the fit misses a point that is left out of it by about 6 meV, on average.", "The bands have a gap of 1.42 eV, against a gap of 1.08 eV in r²SCAN. The 4f electrons of Dy are held in the core. That leaves out their moments, which would scatter the carriers, and their levels, which may lie in the gap and trap them.", "Within 0.3 eV of their bottom, the conduction bands have minima at a point near k = (0, 0, 0.05) (2 valleys) and at R (2 valleys, shared by 2 bands, 0.28 eV higher). Here k is in the reciprocal axes of the conventional cell. Valleys with a barrier of under 15 meV between them count as one.", "These bands leave out spin–orbit coupling, which our DFT code can't give with the PAW files that we made to hold 4f in the core. It would change the coefficient wherever it splits or moves a band's edge. In VASP's r²SCAN, the bands have a gap of 1.01 eV with it, and a gap of 1.08 eV without.", "The undoped values hang on the gap, and the coefficient above all on the assumption that electrons and holes have the same relaxation time. At 900 K they hold only for a perfect crystal, since a real one's defects can outnumber so few carriers. At 300 and 600 K the gap is too wide for the sums to give them.", "The highest power factor is sought among the dopings of 10¹⁷ to 10²¹ per cm³ that give the coefficient the carriers' own sign, and leave the Fermi level within 0.5 eV of the gap. At 300, 600 and 900 K it is still rising at one of those limits. At 300 and 600 K its coefficient is under 100 μV/K in size, so the carriers' own conduction of heat would leave a poor thermoelectric.", "The remaining notes are on the crystal's structure and ground state.", "Learned potentials relaxed some other structures of this formula and put them higher, and DFT didn't calculate them, so one may still be lower."]}, "run_times": {"this_property": ["Our DFT code, r²SCAN single point, 2 runs (8 atoms): 8 s (48 k-points) and 11 s (160 k-points) on 4 vCPUs (Intel Xeon 6975P-C).", "Our DFT code, r²SCAN single point with band energies, 12 runs (8 atoms, 48 k-points): from 6 s (bands at 3 k-points) to 38 s (bands at 81 k-points) on 4 vCPUs, summing to 3.3 min.", "Gaussian-process model of a hybrid's correction to the bands, 3 runs: 1 s each on 4 vCPUs (AMD EPYC), summing to 3 s.", "Our DFT code, HSE06 single point with band energies, 2 runs (8 atoms, 45 k-points, light settings): 1.8 min (bands at 18 k-points) and 2.3 min (bands at 14 k-points) on 16 vCPUs (AMD EPYC).", "BoltzTraP2, band interpolation and Boltzmann transport (8 atoms, 9 bands, 179 irreducible k-points): 7 s on 4 vCPUs (AMD EPYC).", "BoltzTraP2, band interpolation and search for valleys (8 atoms, 9 bands, 179 irreducible k-points): 6 s on 4 vCPUs (AMD EPYC).", "Together these used 81 vCPU-minutes."]}}